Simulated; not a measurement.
{"formula": "YIn3S6", "space_group": "P2_1/m", "property": "point defect", "of": {"defect": "S vacancy", "site": ["S", "2e", 0.1049, 0.25, 0.4515]}, "method": {"name": "DD-RSH-CAM supercell at one k-point, with the atoms held where r²SCAN left them after a search in PBEsol, and corrected for its size", "program": "VASP 6.6.1, with our DFT code for the band gap and the permittivities, and pydefect 0.10.1 for the correction", "known_error": "Seven anion vacancies' levels were 0.2 eV from measured ones on average."}, "notes": ["Charges from +2 to 0 were calculated, in a supercell of 60 atoms whose images lie 10.8 Å apart. There, at one mean-value k-point, away from Γ, VASP relaxed ten defect structures with PBEsol, and then, with r²SCAN, the best at each charge that the defect held. A relaxation stops, often at its first step in the second functional, once it is predicted to gain under 4 meV more in the first or 8 meV in the second, and that gain is counted. One that runs out of steps may have up to 50 meV left. The size correction (after Kumagai and Oba) uses a static permittivity of 17 to 22 by axis. Of three sites it is on the one that is lowest at a charge of +2, by 0.06 and 0.34 eV in PBEsol. Its other charges were started only there, and on another site its levels may differ. Of the six sites that S has, only three were calculated.", "VASP then ran DD-RSH-CAM on four of the defect's structures and on the perfect cell, with the atoms held. Those are the states that were stable in r²SCAN or might become so, and the hybrid hasn't tested any other charge. The valence-band top is the perfect cell's highest level, moved by r²SCAN's step from its k-point to the true top, and the gap of 2.2 eV is DD-RSH-CAM's by our DFT code. DD-RSH-CAM's share of exact exchange falls from 100% at short range to 13% at long range, which is the inverse of the crystal's electronic permittivity, and is half way between at 0.4 Å.", "Only the nearest neighbours are listed, so longer bonds may be left out.", "The remaining notes are on the crystal's structure and ground state.", "The gap in r²SCAN is typically 20 to 30% too narrow, by our tests."], "caution": "Some of these results are doubtful; see the notes after them.", "values": {"host_band_gap_eV": 2.16, "stable_charges": [2, 0], "further_charges_may_be_stable": true, "transition_levels": [{"charges": "+2/0", "above_valence_band_eV": 1.43, "below_conduction_band_eV": 0.73}]}, "structure": {"cell": {"a": 10.85, "b": 3.852, "c": 11.221, "beta": 111.95}, "sites": [["Y", "2e", 0.2019, 0.25, 0.051], ["In", "2e", 0.334, 0.25, 0.4387], ["In", "2e", 0.5962, 0.25, 0.1692], ["In", "2e", 0.9824, 0.25, 0.7048], ["S", "2e", 0.1049, 0.25, 0.4515], ["S", "2e", 0.2396, 0.25, 0.7976], ["S", "2e", 0.5616, 0.25, 0.3961], ["S", "2e", 0.5895, 0.25, 0.9283], ["S", "2e", 0.7606, 0.25, 0.7449], ["S", "2e", 0.9631, 0.25, 0.101]], "relaxed_in": "r²SCAN", "starting_structure": "a calculated one from the Alexandria database"}, "ground_state": {"method": "r²SCAN", "program": "our DFT code", "energy_above_hull_meV_per_atom": 34, "magnetic_order": "none"}, "notes_on_the_results": {"notes": ["As the Fermi level rises through the gap, the defect's charge goes from +2 to 0. (+2/0) lies 1.43 eV above the valence-band top and 0.73 eV below the conduction-band bottom. It takes more than one electron at once (negative U), and there the charge +1 lies 0.40 eV higher. No negative state was found to be stable in the gap.", "Counting from the valence-band top, the study from r²SCAN's energies, in HSE06's gap of 2.0 eV, has (+2/0) at 1.24 eV. That puts (+2/0) 0.74 eV below HSE06's conduction-band bottom.", "At a charge of +2, its 3 nearest In (at first 2.54 Å away) move about 0.35 Å outwards. At a charge of 0, one In atom nearby moves 1.4 Å towards the site, and then has 3 S at 2.73 Å and 1 In at 3.32 Å.", "No run was made at a negative charge, since the search stops where PBEsol shows no level of the defect's own for more electrons, so such a state isn't ruled out."]}, "run_times": {"this_property": ["Our DFT code, r²SCAN DFPT permittivity and Born charges with their ground state (20 atoms, 40 k-points, further k-points of its own for the field's response): 29 s on 16 vCPUs (AMD EPYC).", "Our DFT code, RPA@r²SCAN dielectric matrix at one q-point with its ground state (20 atoms, 2 k-points, 1,814 empty bands, 150 eV screening cutoff): 78 s on 16 vCPUs (Intel Xeon).", "Our DFT code, DD-RSH-CAM single point (20 atoms, 30 k-points): 3.2 min on 16 vCPUs (Intel Xeon).", "Our DFT code, DD-RSH-CAM's screened stand-in single point with band energies (20 atoms, 30 k-points, bands at 3 k-points): 4.3 min on 16 vCPUs (Intel Xeon).", "Our DFT code, r²SCAN single point (20 atoms, 24 k-points): 14 s on 4 vCPUs (Intel Xeon 6975P-C).", "Our DFT code, HSE06 single point with band energies (20 atoms, 30 k-points, bands at 3 k-points): 3.9 min on 16 vCPUs (AMD EPYC).", "Our DFT code, r²SCAN single point with band energies (20 atoms, 48 k-points, bands at 4 k-points): 21 s on 4 vCPUs (Intel Xeon).", "Our DFT code, r²SCAN DFPT Γ-point phonons, permittivity and Born charges with their ground state (20 atoms, 40 k-points, further k-points of its own for the field's response): 5.2 min on 4 vCPUs (AMD EPYC).", "pydefect, finite-size charge corrections, 18 runs: 2 to 3 s each on 4 vCPUs, summing to 42 s.", "Its runs, timed or not, include those on the perfect crystal, and the semilocal search for the defect's structures."]}}